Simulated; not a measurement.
{"formula": "Li4Sc3NpSe8", "space_group": "R-3m", "property": "magnetic ground state among collinear orders", "method": {"name": "r²SCAN", "program": "dft", "known_error": "On compounds of Ce, Yb and the actinides in our tests, it told rightly whether a magnet has a net moment or is an antiferromagnet in 29 of 41, and gave moments to 30 of 43 that have no magnetic order."}, "notes": ["The moments are spins alone, and a site's is that within a sphere whose radius is about 0.4 of its atom's shortest bond.", "The values with spin–orbit coupling rest on a further run, with no atom moved and the spins started along c. All the others leave it out. A small change in an actinide's spin doesn't show that the coupling matters little.", "A partly filled 5f shell has several states in r²SCAN, and a calculation can end in one that is up to 0.1 eV per atom above the lowest, with another gap and another ranking of the magnetic orders.", "The moments on neptunium are the spins alone, without the orbital moment, which opposes the spin and is usually as large or larger. The real moments on neptunium, and their order, may be quite different, or they may vanish.", "r²SCAN puts the filled 5f levels of neptunium too high and the empty ones too low, so the real gap may be much wider than r²SCAN's.", "With spin–orbit coupling a gap in r²SCAN is usually too narrow, so it needn't be nearer the real one than the gap without."], "caution": "Some of these results are doubtful; see the notes after them.", "structure": {"cell": {"a": 7.895, "c": 19.258}, "sites": [["Li", "3a", 0, 0, 0], ["Li", "9e", 0.5, 0, 0], ["Sc", "9d", 0.5, 0, 0.5], ["Np", "3b", 0, 0, 0.5], ["Se", "6c", 0, 0, 0.2463], ["Se", "18h", 0.1584, 0.8416, 0.0845]], "relaxed_in": "r²SCAN", "starting_structure": "a calculated one from the Alexandria database"}, "values": {"magnetic_order": "antiferromagnetic", "kind_of_order_is_decided_in_this_method": true, "net_moment_μB_per_formula_unit": 0.0, "site_moments_μB": {"Np": [3.6, -3.6]}, "with_spin_orbit": {"sizes_of_spin_moments_μB": {"Np": 3.45}}, "without_it_on_the_same_k_points": {"sizes_of_spin_moments_μB": {"Np": 3.6}}, "list_of_orders": null}, "ground_state": {"method": "r²SCAN", "program": "dft", "energy_above_hull_meV_per_atom": 22}, "notes_on_the_results": {"notes": ["Spins are opposed in 2/3 of the Np–Np pairs at 7.87 Å and in 2/3 at 7.90 Å. The spins form alternating (012) layers, 5.6 Å apart. With its spins parallel, the net moment is 4.00 μB per formula unit, which counts the spin outside the spheres too.", "This is the lowest state found from five collinear starts. With the full k-points, and relaxed only where that promised a gain, this state lies 1.2 meV per Np below parallel spins. Relaxing this order promised next to no gain, so its structure is the one to which the parallel start relaxed.", "The runs that ranked the magnetic orders may have filled the f orbitals differently, so the energies of the first, rougher runs aren't listed.", "The ground state's band edges weren't searched for again with spin–orbit coupling, so its gap with that may be too wide.", "A run with spin–orbit coupling can settle in several states, so it was started both afresh and from the saved density of a run without the coupling. The start from the density gives the values with the coupling, since it ended 141 meV per Np atom below the fresh start, which had a gap of 0.12 eV. These starts can't rule out a still lower state. Each run that read the density was on the DFT code, and its time includes a repeat of the run that saved it."]}}